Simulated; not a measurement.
{"formula": "ScRh7", "space_group": "Fm-3m", "property": "optical response and colour of a metal", "method": {"name": "r²SCAN", "program": "dft", "known_error": "In our tests on 21 metals, its reflectance near 633 nm missed the measured one by 4 percentage points in the median, but by 19 to 28 in copper, TiN and AuAl₂, and in an earlier test by 38 in VN."}, "notes": ["The spectrum is that of independent particles, without local fields or spin–orbit coupling. The free electrons' damping isn't calculated, but taken as 0.1 eV. The transitions between bands are smeared by 0.1 eV, and their lifetimes, which would smooth peaks and dips, are left out.", "A reflectance is a flat surface's at normal incidence, and the colour is that of its mirror reflection in daylight. They and ε are means over polarisations. The film is free-standing and has that mean ε, and the sunlight is AM1.5G. The sphere is far smaller than the wavelength, and a value for a range is a mean over photon energy.", "The lowest plasmon is taken as the first energy at which ε₁ rises through zero with an ε₂ under 2, or under 5 if that zero is sharp. The strongest peak of energy loss can lie far higher. Over 8 eV ε₁ often grazes zero, so the plasmon can be many eV wide, and another zero could have counted. Its energy hasn't been tested against measurement."], "values": {"unscreened_plasma_energy_of_free_electrons_eV": 6.98, "lowest_plasmon_eV": 9.65, "interband_onset_eV": null, "reflectance_percent": {"450 nm": 68, "550 nm": 78, "633 nm": 80, "650 nm": 80}, "permittivity_at_633_nm": {"ε1": -29, "ε2": 25}, "interband_ε2": {"0.5 eV": 228, "0.75 eV": 105, "1 eV": 71, "1.25 eV": 50, "1.5 eV": 39, "2 eV": 23, "3 eV": 13, "5 eV": 7.2}, "plasmonic_quality_−ε1/ε2_at_633_nm": 1.2, "colour_CIELAB": {"L*": 91, "a*": -1, "b*": 7, "C*": 7}, "sunlight_absorbed_by_an_opaque_piece_percent": 20, "daylight_through_a_10_nm_film_percent": 16, "absorption_of_a_small_sphere_in_water_um2_per_um3": {"400 to 700 nm": 11, "700 to 1350 nm": 1.7}, "mean_interband_ε2_from_800_to_2500_nm": 84}, "structure": {"cell": {"a": 7.68}, "sites": [["Sc", "4a", 0, 0, 0], ["Rh", "4b", 0.5, 0.5, 0.5], ["Rh", "24d", 0, 0.25, 0.25]], "relaxed_in": "r²SCAN", "starting_structure": "a calculated one from the Alexandria database"}, "ground_state": {"method": "r²SCAN", "program": "dft", "energy_above_hull_meV_per_atom": 0, "magnetic_order": "none"}, "notes_on_the_results": {"notes": ["With the transitions between bands, the lowest plasmon lies at 9.65 eV, where the mean ε₁ rises through zero and ε₂, with the free electrons' part, is 1.2.", "The mean ε₂ of the transitions between bands is already over 1 at 0.3 eV, the lowest energy that is looked at, so no onset is given. A clear window, in which it stays under 1 just above the plasmon, is looked for only where the plasmon lies under 5 eV.", "The absorption of a small sphere of it in water has no strong, clear peak between 0.5 and 5 eV, but rises to 70 μm² per μm³ by 5 eV. The sphere's plasmon needs ε₁ near −3.5 and a small ε₂."]}, "run_times": {"this_property": ["r²SCAN single point with independent-particle optics (8 atoms, 8×8×8 k-mesh, 76 empty bands, k·p interpolation between the k-points): 2.9 min on 4 vCPUs (AMD EPYC)."]}}